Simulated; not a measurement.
{"formula": "K2LiAlP2", "space_group": "Ibam", "property": "elastic stiffness", "method": {"name": "r²SCAN, from the stresses under strains of about 1% with the atoms relaxed, at 0 K", "program": "dft", "known_error": "In our tests of r²SCAN on semiconductors and insulators without moments, the bulk modulus was typically 6% from the measured one (167 crystals), and the shear modulus 4%, mostly too high (57)."}, "notes": ["The constants are the independent ones, in Voigt's notation, with x along a and y in the plane of a and b.", "The first three moduli are a polycrystal's, as Hill's means of Reuss's and Voigt's bounds, and they give the sound speeds and the Debye temperature. The hydrostatic bulk modulus is a single crystal's, in the limit of zero pressure. The minimum conductivity is Cahill's estimate of what vibrations alone would carry in the same solid fully disordered, at high temperature, and isn't the crystal's.", "An elastically stable crystal can still have unstable vibrations.", "The remaining notes are on the crystal's structure and ground state.", "The gap in r²SCAN is typically 20 to 30% too narrow, by our tests."], "structure": {"cell": {"a": 6.145, "b": 14.741, "c": 6.092}, "sites": [["K", "8j", 0.2265, 0.1741, 0], ["Li", "4a", 0, 0, 0.25], ["Al", "4b", 0.5, 0, 0.25], ["P", "8j", 0.2207, 0.4114, 0]], "relaxed_in": "r²SCAN", "starting_structure": "a calculated one from the Materials Project"}, "values": {"bulk_modulus_GPa": 31.3, "shear_modulus_GPa": 21.0, "young_modulus_GPa": 51.5, "poisson_ratio": 0.23, "elastically_stable": true, "elastic_constants_GPa": {"C11": 70.7, "C12": 18.9, "C13": 7.8, "C22": 45.3, "C23": 17.3, "C33": 82.6, "C44": 14.8, "C55": 29.9, "C66": 15.7}, "density_g_per_cm3": 2.09, "hydrostatic_bulk_modulus_GPa": 30.8, "bulk_modulus_bounds_GPa": [30.8, 31.8], "shear_modulus_bounds_GPa": [19.7, 22.4], "universal_anisotropy_index": 0.73, "bulk_over_shear_modulus": 1.49, "young_moduli_along_x_y_z_GPa": [62.8, 37.4, 76.0], "linear_compressibilities_along_x_y_z_per_TPa": [9.2, 15.2, 8.06], "longitudinal_sound_speed_km_per_s": 5.32, "transverse_sound_speed_km_per_s": 3.17, "mean_sound_speed_km_per_s": 3.51, "debye_temperature_K": 367, "minimum_lattice_thermal_conductivity_W_per_m_K": 0.8}, "ground_state": {"method": "r²SCAN", "program": "dft", "energy_above_hull_meV_per_atom": 0, "magnetic_order": "none"}, "run_times": {"this_property": ["r²SCAN relaxation in a fixed cell for the elastic constants, 6 runs (12 atoms, 64 k-points): from 8 s (4 steps) to 12 s (5 steps) on 16 vCPUs (AMD EPYC), summing to 59 s.", "r²SCAN relaxation in a fixed cell for the elastic constants (12 atoms, 64 k-points, 2 steps): 10 s on 4 vCPUs (AMD EPYC).", "Together these used 16 vCPU-minutes."]}}